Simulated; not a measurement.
{"material": "amorphous Al₅₀Hf₂₅La₂₀Si₅ oxide", "family": "amorphous high-κ oxides", "design": {"base": "Al", "second": "Hf", "second_percent": 25, "third": "La", "third_percent": 20, "fourth": "Si", "fourth_percent": 5, "nitrogen": 0}, "nominal_atomic_percent": {"Al": 18.87, "Hf": 9.43, "La": 7.55, "O": 62.26, "Si": 1.89}, "method": "One cell of this glass, which learned potentials quenched from the melt and DFT then relaxed. One cell's values scatter about the glass's. Springs kept the hot anions from pairing. So fast a quench leaves more disorder than a real glass has, and the composition may really crystallise or unmix. VASP then calculated the cells in r²SCAN+rVV10 at one k-point, without spin. A cell counts as relaxed if no force is over 0.15 eV/Å. A learned potential proposes how the ions follow a strain or a field, and directions in which it slides are pinned. That can leave one cell's modulus a fifth too high. The moduli are Voigt's averages, an upper bound. Neighbours are counted within 1.32 times the cation's usual distance to its three nearest anions, and their means are over the cations. The mean bond length averages each kind of bond's median. The formation energy is from the elements' crystals and molecules, whose runs had their own cutoff and k-meshes, with no correction. The electrons' responses are plain r²SCAN's. The spectrum is of independent electrons on a finer mesh, with the empty bands raised by HSE06's shift. Tauc's line is fitted where α is 30,000 to 200,000 per cm, and no gap is given where it ends well below the cells' lowest transitions. The index is at 633 nm, from ε∞ in a finite field, with that spectrum's dispersion.", "check_against_measurements": {"summary": "Against measurements on dense films and bulk glasses of oxides and oxynitrides, this method's mean error, and its root-mean-square error in a change, were: density 1% low and 5% (45 cases); Young's modulus 18% low and 21% (29 cases); index 1% high and 3% (34 cases); dielectric constant κ 3% low and 37% (76 cases); Tauc gap 13% low and 23% (31 cases, and 1 with no value). Over amorphous materials of all sorts, they were 1% high and 2% for 50 bond lengths, and 1% high and 13% for 53 coordination numbers. No formation energy or thermal conductivity was compared.", "properties": {"density": {"bar": "met", "least_change_taken_as_resolved": "12%"}, "Young's modulus": {"bar": "missed, with an error in a change of 21% (23% among films), against a bar of 11% and 64% for predicting no change", "least_change_taken_as_resolved": "26%"}, "refractive index": {"bar": "missed, with an error in a change of 4.1% among films, against a bar of 3.5% and 19% for predicting no change", "least_change_taken_as_resolved": "7%"}, "dielectric constant κ": {"bar": "missed, with an error in a change of 37% (45% among films), against a bar of 15% and 90% for predicting no change", "least_change_taken_as_resolved": "57%"}, "Tauc gap": {"bar": "missed, with an error in a change of 23%, against a bar of 9% and 39% for predicting no change", "least_change_taken_as_resolved": "26%"}, "mean bond length": {"bar": "missed, with an error in a change of 2.7% among films, against a bar of 2% and 22% for predicting no change", "least_change_taken_as_resolved": "4%"}, "mean coordination number": {"bar": "missed, with an error in a change of 13% (15% among films), against a bar of 10% and 69% for predicting no change", "least_change_taken_as_resolved": "17%"}}}, "atoms_in_the_cell": {"Al": 18, "Hf": 9, "La": 8, "O": 61, "Si": 2}, "density_g_per_cm3": 5.592, "youngs_modulus_gpa": 115.287, "mean_coordination": 5.378, "mean_bond_length_angstrom": 2.074, "formation_energy_ev_per_atom": -3.445, "static_dielectric_constant": 12.946, "refractive_index": 1.866, "tauc_gap_ev": 5.963, "bulk_modulus_gpa": 90.573, "shear_modulus_gpa": 44.759, "electronic_dielectric_constant": 3.405, "hse06_gap_between_levels_at_gamma_ev": 5.346, "failures": [], "structure_from_the_learned_potential": {"cubic_cell_side_angstrom": 10.815, "positions_angstrom": {"Al": [[4.428, 10.049, 4.994], [5.335, 3.786, 1.659], [2.347, 2.492, 7.499], [9.753, 3.604, 4.197], [6.417, 6.787, 8.256], [1.169, 1.877, 5.212], [3.183, 10.688, 9.754], [2.065, 10.054, 7.013], [1.87, 8.413, 4.409], [8.581, 2.537, 7.516], [7.166, 3.995, 9.872], [9.667, 4.476, 0.658], [6.587, 7.677, 5.428], [8.366, 5.404, 6.532], [6.708, 10.046, 3.157], [4.802, 8.809, 7.822], [7.937, 7.083, 0.106], [5.026, 5.056, 5.095]], "Hf": [[10.553, 1.888, 9.961], [7.965, 2.3, 1.848], [1.087, 8.819, 10.671], [9.353, 0.487, 5.024], [0.897, 6.28, 2.45], [1.927, 5.292, 5.329], [4.132, 5.178, 8.199], [6.518, 2.162, 4.58], [10.117, 7.912, 5.701]], "La": [[8.023, 5.963, 3.104], [5.606, 1.361, 7.784], [0.079, 5.7, 8.592], [8.72, 9.506, 8.555], [4.617, 7.279, 2.073], [1.822, 0.356, 2.341], [5.902, 0.193, 0.236], [2.586, 3.433, 10.677]], "O": [[6.541, 3.657, 2.955], [2.444, 5.266, 9.093], [0.817, 6.446, 6.397], [9.999, 6.115, 1.483], [10.241, 10.531, 10.245], [8.269, 7.543, 4.814], [1.236, 8.956, 5.96], [3.66, 4.428, 4.055], [3.965, 1.389, 10.101], [5.999, 5.153, 9.101], [6.817, 6.804, 1.408], [8.566, 0.412, 1.318], [0.246, 7.809, 3.816], [7.441, 7.612, 9.348], [3.915, 3.122, 7.988], [8.568, 4.653, 4.971], [9.221, 6.858, 7.153], [1.94, 4.496, 2.038], [3.076, 9.622, 3.9], [0.197, 4.086, 10.415], [1.072, 1.681, 0.694], [9.318, 3.823, 2.347], [6.38, 1.005, 2.74], [8.52, 2.094, 3.822], [1.4, 2.318, 8.905], [5.818, 9.1, 4.451], [0.348, 4.867, 4.07], [10.326, 2.439, 5.429], [6.405, 3.028, 0.452], [1.9, 9.952, 8.769], [6.708, 6.059, 6.639], [5.865, 9.349, 1.777], [6.358, 8.518, 7.04], [1.775, 3.463, 6.175], [8.665, 8.693, 0.504], [3.908, 2.722, 2.009], [2.758, 9.911, 0.446], [9.667, 1.398, 8.232], [5.769, 6.433, 4.249], [3.801, 5.61, 6.285], [4.652, 9.986, 9.073], [8.913, 2.804, 0.056], [8.339, 5.287, 10.518], [5.128, 0.827, 5.268], [0.44, 0.392, 4.33], [9.527, 9.724, 6.341], [7.156, 2.812, 8.563], [7.736, 1.556, 6.21], [8.295, 10.192, 3.848], [0.099, 9.588, 1.563], [2.539, 6.828, 3.924], [1.827, 7.367, 1.04], [3.77, 9.551, 6.587], [7.107, 0.105, 9.173], [4.525, 5.206, 1.146], [9.113, 4.222, 7.59], [4.65, 7.188, 8.428], [2.024, 2.376, 3.725], [2.094, 0.97, 6.54], [5.762, 3.589, 5.659], [10.788, 7.832, 9.414]], "Si": [[9.506, 10.013, 0.839], [2.869, 3.536, 2.976]]}}, "structure_relaxed_by_dft": {"cubic_cell_side_angstrom": 10.795, "positions_angstrom": {"Al": [[4.417, 10.024, 4.977], [5.323, 3.765, 1.639], [2.347, 2.5, 7.493], [9.732, 3.594, 4.192], [6.416, 6.79, 8.234], [1.164, 1.884, 5.217], [3.161, 10.69, 9.742], [2.058, 10.04, 7.001], [1.853, 8.39, 4.405], [8.59, 2.523, 7.492], [7.171, 3.984, 9.845], [9.657, 4.469, 0.657], [6.574, 7.663, 5.41], [8.341, 5.389, 6.522], [6.69, 10.029, 3.147], [4.797, 8.808, 7.804], [7.928, 7.063, 0.119], [5.019, 5.045, 5.095]], "Hf": [[10.538, 1.869, 9.95], [7.955, 2.296, 1.83], [1.096, 8.818, 10.66], [9.337, 0.482, 5.019], [0.895, 6.273, 2.447], [1.92, 5.289, 5.319], [4.148, 5.177, 8.172], [6.517, 2.167, 4.554], [10.095, 7.893, 5.695]], "La": [[7.999, 5.946, 3.092], [5.599, 1.385, 7.731], [0.087, 5.689, 8.578], [8.715, 9.484, 8.551], [4.567, 7.258, 2.046], [1.852, 0.369, 2.353], [5.877, 0.194, 0.222], [2.583, 3.452, 10.661]], "O": [[6.524, 3.651, 2.94], [2.449, 5.263, 9.055], [0.815, 6.442, 6.391], [9.972, 6.112, 1.472], [10.239, 10.495, 10.245], [8.254, 7.513, 4.801], [1.228, 8.938, 5.954], [3.66, 4.423, 4.051], [3.942, 1.407, 10.096], [6.008, 5.151, 9.082], [6.782, 6.772, 1.402], [8.558, 0.416, 1.313], [0.232, 7.784, 3.81], [7.428, 7.602, 9.349], [3.916, 3.126, 7.979], [8.526, 4.625, 4.966], [9.185, 6.847, 7.148], [1.927, 4.489, 2.047], [3.068, 9.582, 3.888], [0.208, 4.077, 10.397], [1.066, 1.661, 0.702], [9.307, 3.811, 2.331], [6.371, 1.007, 2.721], [8.519, 2.092, 3.802], [1.394, 2.318, 8.891], [5.812, 9.08, 4.445], [0.333, 4.854, 4.066], [10.295, 2.436, 5.444], [6.4, 3.021, 0.438], [1.882, 9.941, 8.76], [6.681, 6.044, 6.617], [5.824, 9.333, 1.777], [6.354, 8.498, 7.028], [1.761, 3.465, 6.173], [8.658, 8.666, 0.529], [3.898, 2.7, 2.01], [2.775, 9.889, 0.454], [9.655, 1.367, 8.217], [5.743, 6.424, 4.237], [3.787, 5.612, 6.267], [4.619, 9.989, 9.044], [8.899, 2.807, 0.041], [8.328, 5.274, 10.5], [5.125, 0.819, 5.239], [0.446, 0.397, 4.332], [9.509, 9.706, 6.333], [7.159, 2.81, 8.53], [7.734, 1.554, 6.187], [8.279, 10.169, 3.833], [0.121, 9.572, 1.594], [2.519, 6.807, 3.905], [1.848, 7.352, 1.047], [3.76, 9.531, 6.565], [7.079, 0.093, 9.135], [4.482, 5.164, 1.11], [9.111, 4.214, 7.579], [4.641, 7.189, 8.407], [2.016, 2.38, 3.733], [2.101, 0.978, 6.536], [5.741, 3.568, 5.661], [10.787, 7.814, 9.403]], "Si": [[9.501, 9.986, 0.868], [2.867, 3.531, 2.977]]}}, "run_times": ["melt and quench on the learned potential PET-MAD-S 1.6 (with VASP's single points, to correct its pressure), 6 runs (98 to 103 atoms): 7,025 to 8,636 s each on 4 vCPUs (AMD EPYC).", "r²SCAN+rVV10 relaxation in VASP, 6 runs (98 to 103 atoms): 303 to 943 s each on 16 vCPUs (AMD EPYC, Intel Xeon).", "r²SCAN response to a field in VASP, 4 runs (98 to 101 atoms): 1,638 to 3,107 s each on 16 vCPUs (AMD EPYC).", "r²SCAN+rVV10 force constants in VASP, 4 runs (98 to 101 atoms): 673 to 964 s each on 16 vCPUs (AMD EPYC).", "r²SCAN+rVV10 elastic constants in VASP, 6 runs (98 to 103 atoms): 1,077 to 3,898 s each on 16 vCPUs (AMD EPYC, Intel Xeon).", "HSE06 levels in VASP, 4 runs (98 to 101 atoms): 144 to 383 s each on 16 vCPUs (AMD EPYC, Intel Xeon).", "r²SCAN optical spectrum in VASP, 4 runs (98 to 101 atoms): 629 to 1,798 s each on 16 vCPUs (AMD EPYC, Intel Xeon)."]}